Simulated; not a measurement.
{"formula": "Sr6AgAu5", "space_group": "Cmmm", "property": "relaxed structure and formation energy", "method": {"name": "r²SCAN", "program": "dft", "known_error": "On alloys and other crystals with few anions or none in our tests, it missed measured formation enthalpies by 0.05 eV per atom and volumes by 1.5% on average. Its competing phases and elements may have used any of our builds. Put on one zero, their energies agreed within 0.13 meV per atom in nine of ten, but about one magnetic run in fifty ended in another state."}, "notes": ["A learned potential took the relaxation's first steps, and DFT finished it. No distortion of lower symmetry was looked for, except any that an order of spins or orbitals brings, so the crystal may be unstable against one.", "The values with spin–orbit coupling rest on a further run, with no atom moved. All the others leave it out.", "The hull is built from a list of measured and predicted phases of these elements, in the same method. Most of those were relaxed by a learned potential and then loosely by DFT, which in a few left the potential's cell as it was.", "In our tests the cohesive energies of 22 transition metals missed by 0.4 eV per atom on average, and a compound carries its elements' errors in proportion.", "The states at the Fermi level are averaged over about 0.1 eV.", "A label such as Sr1 counts that element's sites, in the structure's order.", "The formation energy is relative to fcc Sr (ferromagnetic in r²SCAN, unlike the real metal; the moments lower that metal by about 8 meV per Sr atom), fcc Ag and fcc Au.", "Our list of phases has no other structure of this formula, so none was compared."], "structure": {"cell": {"a": 5.407, "b": 16.248, "c": 7.612}, "sites": [["Sr", "4k", 0, 0, 0.2552], ["Sr", "8n", 0, 0.3312, 0.2515], ["Ag", "2b", 0.5, 0, 0], ["Au", "2c", 0.5, 0, 0.5], ["Au", "4i", 0, 0.1616, 0], ["Au", "4j", 0, 0.1668, 0.5]], "relaxed_in": "r²SCAN", "before_relaxation": {"source": "a calculated one from the Alexandria database", "space_group": "Cmmm", "cell": {"a": 5.446, "b": 16.281, "c": 7.745}, "sites": [["Sr", "4k", 0, 0, 0.255], ["Sr", "8n", 0, 0.3313, 0.2515], ["Ag", "2b", 0.5, 0, 0], ["Au", "2c", 0.5, 0, 0.5], ["Au", "4i", 0, 0.1621, 0], ["Au", "4j", 0, 0.1667, 0.5]]}}, "values": {"formation_energy_eV_per_atom": -0.675, "energy_above_hull_meV_per_atom": 59, "cohesive_energy_eV_per_atom": 3.24, "band_gap_eV": 0.0, "states_at_fermi_level_per_eV_per_atom": 0.72, "unenhanced_sommerfeld_coefficient_mJ_per_K2_per_mol_of_atoms": 1.69, "density_g_per_cm3": 8.04, "volume_Å3_per_atom": 27.86, "magnetic_order": "none", "formation_energy_with_spin_orbit_eV_per_atom": -0.671, "band_gap_with_spin_orbit_eV": 0.0, "states_at_fermi_level_with_spin_orbit_per_eV_per_atom": 0.66, "dimensions_of_bonding": 3, "is_polar": false, "nearest_neighbours_Å": {"Sr–Au": 3.27, "Sr–Ag": 3.33}, "neighbours": {"Sr1": "6 Au (2 at 3.27, 2 at 3.28 and 2 at 3.29 Å), 2 Ag at 3.33 Å and 6 Sr (1 at 3.73, 4 at 3.85 and 1 at 3.88 Å)", "Sr2": "7 Au at 3.27 to 3.36 Å, 1 Ag at 3.34 Å and 6 Sr (3 at 3.78, 1 at 3.83 and 2 at 3.85 Å)", "Ag": "8 Sr (4 at 3.33 and 4 at 3.34 Å)", "Au1": "8 Sr (4 at 3.28 and 4 at 3.33 Å)", "Au2": "8 Sr (2 at 3.27, 4 at 3.31 and 2 at 3.36 Å)", "Au3": "8 Sr (2 at 3.27, 2 at 3.29 and 4 at 3.30 Å) [cube]"}, "shortest_distances_of_other_pairs_Å": {"Ag–Au": 3.77, "Au–Au": 3.81}, "lowest_mixture_of_other_formulas": [{"formula": "SrAu", "space_group": "P2_1/m", "share_of_atoms": 0.667, "formation_energy_eV_per_atom": -0.822, "structure_is_from": "the Materials Project"}, {"formula": "Sr2AgAu", "space_group": "Pmc2_1", "share_of_atoms": 0.333, "formation_energy_eV_per_atom": -0.56, "structure_is_from": "OQMD"}], "energy_above_that_mixture_meV_per_atom": 59}, "notes_on_the_results": {"notes": ["No lower state came from starting with parallel spins."]}, "run_times": {"relaxation_and_ground_state": ["The learned potential PET-MAD, first guess at the structure, which DFT may not use (12 atoms): 11 s on 4 vCPUs (AMD EPYC).", "r²SCAN single point, 2 runs (12 atoms): 19 s (120 k-points, light settings) and 28 s (24 k-points, spin-polarised) on 4 vCPUs (Intel Xeon).", "r²SCAN single point, 3 runs (12 atoms): from 5 s to 21 s (both of those: 120 k-points, spin-polarised, light settings) on 16 vCPUs, summing to 32 s.", "r²SCAN relaxation, 2 runs (12 atoms, 4 steps): 10 s (270 k-points) and 23 s (144 k-points) on 16 vCPUs.", "r²SCAN single point with band energies (12 atoms, 144 k-points, bands at 116 k-points): 23 s on 16 vCPUs (Intel Xeon).", "r²SCAN single point with density of states (12 atoms, 72 k-points, 576-point k-mesh for the density of states): 6 s on 16 vCPUs (AMD EPYC).", "r²SCAN+SOC single point with density of states (12 atoms, 72 k-points, 576-point k-mesh for the density of states): 79 s on 16 vCPUs (Intel Xeon).", "Together these used 50 vCPU-minutes."]}}